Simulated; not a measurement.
{"formula": "Ba3Pt2In9", "space_group": "Immm", "property": "orbital make-up of the electronic states", "method": {"name": "r²SCAN, with Löwdin's projections of the states", "program": "our DFT code", "known_error": "In our tests on 61 crystals, our DFT code and VASP agreed within 0.05 eV on a centre and 1 point on a share nine times in ten, but another choice of orbitals often changes a share by 10 to 60% of itself, and typically moves a centre by 0.1 eV, or by 0.3 for an early metal's d and 0.7 for a metal's p."}, "notes": ["Our DFT code projects the states on free atoms' orbitals, made orthogonal by Löwdin's method, and our own script averages over energy, so counts and shares are approximate.", "A shell's centre is the mean energy of the middle 80% of its filled states, over all its element's atoms, and its marks are the means around their 10% and 90% points. Its count includes its share of the bonds, so a formally empty shell has one too.", "Energies are from the Fermi level, and states are counted down to −12 eV, or −17 for Ba 5p, In 5s and In 5p. A shell may have gaps between its marks, so its centre is a mean and needn't be a level. Weight in a distant band can pull a mark far out, and the centre too.", "Densities of states are of both spins, and are converged to about 5%, except beside narrow peaks and in dips. Those at the Fermi level are averaged over about 0.1 eV, so beside a steep edge they take in its tail.", "The rest of the states lies in shells that aren't named, such as most elements' outer s, or in no orbital, as between the atoms. Most metals' empty p shells aren't projected on, so their neighbours' counts and shares take in part of that weight.", "The empty d shell of Ba is projected on for the shares, and not for the counts.", "The d shell of Ba is wide enough to take in part of the neighbours' states, so its weight at the Fermi level can be too high.", "These states are calculated without spin–orbit coupling, which would split Ba 5p, In 5p and Pt 5d."], "structure": {"cell": {"a": 4.819, "b": 11.539, "c": 13.892}, "sites": [["Ba", "2a", 0, 0, 0], ["Ba", "4i", 0, 0, 0.3179], ["Pt", "4h", 0, 0.2353, 0.5], ["In", "2d", 0.5, 0, 0.5], ["In", "8l", 0, 0.2816, 0.1163], ["In", "8l", 0, 0.3595, 0.3314]], "relaxed_in": "r²SCAN", "starting_structure": "a calculated one from the Alexandria database"}, "values": {"filled_shells": {"Ba 5p": {"electrons_per_atom": 5.9, "centre_eV": -13.85, "lower_mark_eV": -14.2, "upper_mark_eV": -13.2}, "Pt 5d": {"electrons_per_atom": 9.2, "centre_eV": -2.96, "lower_mark_eV": -4.3, "upper_mark_eV": -1.8}, "In 5s": {"electrons_per_atom": 1.2, "centre_eV": -5.59, "lower_mark_eV": -8.2, "upper_mark_eV": -1.9}, "In 5p": {"electrons_per_atom": 2.3, "centre_eV": -2.78, "lower_mark_eV": -7.6, "upper_mark_eV": -0.5}}, "states_at_the_fermi_level_per_eV_per_atom": 0.49, "mean_states_per_eV_per_atom_in_ranges_from_the_fermi_level": {"−1.5 to 0 eV": 0.5, "−0.3 to 0 eV": 0.39, "0 to 0.3 eV": 0.53, "0 to 1.5 eV": 0.41}, "shares_at_the_fermi_level_percent": {"In 5p": 50, "Ba 5d": 28, "Pt 5d": 8, "In 5s": 8, "the rest": 6}, "states_at_the_fermi_level_per_eV_per_atom_of_its_element": {"Ba 5d": 0.64, "Pt 5d": 0.27, "In 5s": 0.06, "In 5p": 0.38}}, "ground_state": {"method": "r²SCAN", "program": "our DFT code", "energy_above_hull_meV_per_atom": 92, "magnetic_order": "none"}, "notes_on_the_results": {"notes": ["Within 1.5 eV of the Fermi level the density of states, per eV and atom and averaged over about 0.1 eV, is highest (0.66) at −1.00 eV. Within 1.5 eV of the Fermi level it is lowest (0.30) at +1.30 eV."]}, "run_times": {"this_property": ["Our DFT code, r²SCAN single point with density of states, 2 runs (14 atoms, 8×8×8 k-mesh, 15×15×15 k-mesh for the density of states): 2.0 to 2.1 min each on 16 vCPUs (AMD EPYC).", "Of these, the runs added for the analysis of the shells (methods run: r²SCAN) used 32 vCPU-minutes.", "Of these, the runs added for the analysis of the Fermi level (methods run: r²SCAN) used 33 vCPU-minutes.", "A calculation may also rest on runs that weren't added for it."]}}